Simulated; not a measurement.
{"formula": "WO2(TeO3)", "space_group": "Cc", "property": "piezoelectric response", "method": {"name": "r²SCAN, from the Berry phases and stresses of strained cells, the Born charges and the vibrations at Γ, at 0 K", "program": "dft", "known_error": "In our tests of r²SCAN on three crystals like wurtzite, d₃₃ was 2 to 20% from the measured one, and a soft crystal's coefficients, or those whose electrons' and atoms' parts largely cancel, can be much further off."}, "notes": ["The coefficients are the independent ones of one domain, in Voigt's notation, with x along a and y in the plane of a and b. e is for a held strain, and d for a free crystal. Both change sign in the inverted crystal.", "The values leave out spin–orbit coupling.", "The remaining notes are on the crystal's structure and ground state.", "The gap in r²SCAN is typically 20 to 30% too narrow, by our tests."], "structure": {"cell": {"a": 8.432, "b": 6.628, "c": 7.568, "beta": 110.94}, "sites": [["W", "4a", 0, 0.0067, 0], ["Te", "4a", 0.0165, 0.4672, 0.7432], ["O", "4a", 0.0249, 0.2836, 0.5506], ["O", "4a", 0.2176, 0.0424, 0.0532], ["O", "4a", 0.2494, 0.446, 0.8841], ["O", "4a", 0.4468, 0.2216, 0.3912], ["O", "4a", 0.4859, 0.4298, 0.7228]], "relaxed_in": "r²SCAN", "starting_structure": "a calculated one from the Alexandria database"}, "values": {"largest_longitudinal_e_C_per_m2": 5.15, "largest_longitudinal_d_pC_per_N": 83.5, "largest_shear_d_pC_per_N": 104, "size_of_hydrostatic_d_pC_per_N": 52.1, "largest_longitudinal_g_mV_m_per_N": 138, "largest_thickness_coupling_k2_percent": 67.9, "largest_shear_thickness_coupling_k2_percent": 69.9, "largest_clamped_film_e31f_C_per_m2": 3.36, "largest_harvesting_figure_GPa": 28.7, "e_C_per_m2": {"e11": 3.06, "e12": -0.03, "e13": -0.02, "e15": 2.92, "e24": 0.06, "e26": 0.41, "e31": 1.32, "e32": 0.0, "e33": 2.91, "e35": 0.26}, "d_pC_per_N": {"d11": 71.0, "d12": -6.4, "d13": -17.9, "d15": 71.9, "d24": 6.1, "d26": 20.2, "d31": 8.9, "d32": -2.5, "d33": 17.0, "d35": 11.2}, "elastic_constants_GPa": {"C11": 59.5, "C12": 22.9, "C13": 50.7, "C22": 112, "C23": 11.3, "C33": 154, "C44": 46.2, "C55": 38.4, "C66": 23.8, "C15": -1.5, "C25": -10.2, "C35": -11.0, "C46": -11.2}}, "ground_state": {"method": "r²SCAN", "program": "dft", "energy_above_hull_meV_per_atom": 47, "magnetic_order": "none"}, "notes_on_the_results": {"notes": ["The longitudinal e is largest in size along (x, y, z) = (0.85, 0.00, 0.52), at +5.15 C/m². Of that, +0.25 comes from the electrons with the atoms held, and +4.90 from the atoms' shifts.", "A plate's most nearly longitudinal thickness vibration has a coupling k² of up to 67.9%, with the plate's normal along (x, y, z) = (−1.00, 0.00, 0.08). Along it, the static permittivity with the cell held is 19.2, and the stiffness against stretching is 61 GPa. A shear thickness vibration's k² is up to 69.9%, with the normal along (x, y, z) = (−0.98, 0.00, 0.20). Its motion is along (x, y, z) = (0.61, 0.00, 0.79), with an e of 3.59 C/m² in size and a stiffness at zero field of 33.3 GPa. The static permittivity along that normal is 18.8.", "In a film that its substrate holds in the plane, the transverse coefficient e₃₁,f, which is the charge on its faces for a stretch in the plane, is up to 3.36 C/m² in size, with the film's normal along (x, y, z) = (0.95, 0.00, 0.33). With that normal, e₃₁,f is −3.36 C/m² for a stretch along (x, y, z) = (−0.33, 0.00, 0.95), against −0.84 for one across that. Of the −3.36, +0.13 comes from the electrons with the atoms held, and −3.49 from the atoms' shifts. The harvesting figure e₃₁,f²/ε is up to 28.7 GPa, with the normal along (x, y, z) = (−0.70, 0.00, 0.71), where e₃₁,f is 2.69 C/m² in size and the film's relative permittivity is 28.5.", "In size, the largest longitudinal d is 83.5 pC/N, along (x, y, z) = (0.96, 0.00, 0.30). The largest voltage coefficient g of a plate with electrodes on its faces, which is d over the free crystal's permittivity, both along its normal, is 138 mV m/N, along (x, y, z) = (0.93, 0.00, 0.37). The largest shear coefficient of any cut is 104 pC/N in size, with the field along (x, y, z) = (−0.93, 0.00, 0.36), and the shear in a plane that contains the field. The hydrostatic coefficient, which is the polarisation that an equal pressure on all sides gives, is 52.1 pC/N in size."]}, "run_times": {"this_property": ["r²SCAN DFPT Γ-point phonons, permittivity and Born charges with their ground state (14 atoms, 75 k-points, further k-points of its own for the field's response): 71 s on 16 vCPUs (Intel Xeon).", "r²SCAN single point with Berry-phase polarisation, 9 runs (14 atoms, 100 k-points): 19 to 64 s each on 4 vCPUs, summing to 5.5 min.", "Together these used 41 vCPU-minutes."]}}